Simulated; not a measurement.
{"formula": "Pb2VO2F5", "space_group": "P-1", "property": "refractive index and optical absorption", "method": {"name": "r²SCAN by independent particles, moved to HSE06's gap, without excitons, local fields, phonons or spin–orbit coupling", "program": "dft", "known_error": "In our tests on 54 crystals with direct gaps over 1.2 eV, it missed the refractive index measured below the gap by 3% on average, while Abbe numbers were about a quarter too high, and absorption near the edge was often only half the measured."}, "notes": ["If p, d or f levels of Pb form a band edge, spin–orbit coupling mixes them, which can brighten a weak or forbidden transition, though not one that parity forbids, and can shrink the spread between polarisations.", "The onsets share the error of HSE06's gap. In our tests on 25 oxides of early transition metals to which it gave 2 to 4 eV, HSE06 missed the measured gap, mostly an edge of absorption, by 0.4 eV on average, and was usually too wide.", "In our tests on five halides of Tl or Pb, HSE06's gap with the coupling was 0.4 to 1.0 eV narrower than the measured one.", "Coordinates of k are in the reciprocal axes of the conventional cell.", "The remaining notes are on the crystal's structure and ground state.", "In our tests on thirteen oxides of pentavalent V, the gap in r²SCAN was from 13% narrower than the measured one to 30% wider, and more often wider."], "structure": {"cell": {"a": 5.738, "b": 7.319, "c": 8.232, "alpha": 100.53, "beta": 109.45, "gamma": 109.98}, "sites": [["Pb", "2i", 0.0133, 0.241, 0.3899], ["Pb", "2i", 0.2976, 0.7892, 0.2382], ["V", "2i", 0.3907, 0.3091, 0.0929], ["O", "2i", 0.0855, 0.2336, 0.0904], ["O", "2i", 0.4697, 0.8236, 0.8021], ["F", "2i", 0.1405, 0.5981, 0.4105], ["F", "2i", 0.2678, 0.015, 0.4959], ["F", "2i", 0.2715, 0.149, 0.851], ["F", "2i", 0.2863, 0.5225, 0.9563], ["F", "2i", 0.452, 0.4489, 0.703]], "relaxed_in": "r²SCAN", "starting_structure": "a measured one from the Crystallography Open Database"}, "values": {"refractive_index_at_long_wavelengths": 1.95, "electronic_permittivity": 3.79, "refractive_index_at_589_nm": 2.0, "refractive_index_at_589_nm_by_polarisation": {"at 52° from b": 1.88, "at 32° from c": 1.98, "at 21° from a": 2.14}, "birefringence_at_long_wavelengths": 0.225, "birefringence_at_589_nm": 0.259, "abbe_number": 23, "onset_of_direct_absorption_at_1_per_μm_eV": 4.06, "onset_above_band_gap_eV": 0.18, "onset_of_direct_absorption_at_10_per_μm_eV": 4.36, "direct_absorption_at_589_nm_per_μm": 0, "efficiency_of_an_ideal_solar_cell_0.5_μm_thick_by_direct_absorption_percent": 0.0}, "ground_state": {"method": "r²SCAN", "program": "dft", "energy_above_hull_meV_per_atom": 0, "magnetic_order": "none"}, "notes_on_the_results": {"notes": ["Every transition is moved up by 1.09 eV, which makes the least direct gap 3.94 eV, as in HSE06. The band gap in HSE06 is 3.88 eV, and without phonons nothing is absorbed between the two.", "The transition across r²SCAN's least direct gap, at a point near k = (−0.01, 0.01, 0.19), is weak: its Kane energy 2|p|²/m is 0.06 eV, as a mean over polarisations. No transition at that point up to 3.0 eV higher has a mean Kane energy of 1 eV.", "Some polarisation reaches 1 per μm at 3.95 eV, and at 4.27 eV all of them do, a spread of 0.33 eV. The first polarisation lies at 47° from b and the last at 41° from b, 87° apart.", "Up to 11 eV, the mean ε₂, smoothed, has peaks of 3.0 at 5.7 eV and 5.6 at 8.7 eV."]}, "run_times": {"this_property": ["HSE06 single point with band energies (20 atoms, 36 k-points, bands at 7 k-points): 45 s on 16 vCPUs (AMD EPYC).", "r²SCAN single point with independent-particle optics, 2 runs (20 atoms, 72 k-points): 15 s (1 k-point for the optics, 42 empty bands) and 3.6 min (72 empty bands) on 16 vCPUs (AMD EPYC).", "Together these used 74 vCPU-minutes."]}}